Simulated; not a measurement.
{"what": "The passage of one Ag atom through monolayer 1H-WS₂ with one S vacancy in the upper face.", "series": ["Metals through monolayer 1H-WS₂ with one S vacancy in the upper face (the metal changes)", "Ag through openings in monolayer 1H-WS₂ (the opening changes)", "Ag through sheets with one chalcogen vacancy in the upper face (the sheet changes)"], "method": "Plane-wave PAW DFT in our DFT code, with a smooth cutoff about 420 eV, Gaussian smearing of 0.01 eV, a dipole correction and a search for lower electronic states at each minimum and top. Structures, and every value that names no other method, are from r²SCAN+rVV10 on Γ alone, at its own lattice constant. The values of HSE06+rVV10, rev-vdW-DF2, RPBE are single points at those structures, and not their own minima or saddles. HSE06's rVV10 has our DFT code's own fitted damping. RPBE has no dispersion. Each value under energies includes the change that r²SCAN+rVV10 gave on a Γ-centred 3×3 k-mesh. The periodic cell is neutral, with one guest, and the sheet free-standing, with no substrate, metal film or field. Energies are static, with no zero-point or thermal terms, and with collinear spin and no spin–orbit coupling.", "search": "The learned potential PET-MAD-S 1.6 proposed the structures: it dropped the atom on up to ten spots of each face (or of one, where they're alike) and put it at 16 random places in the sheet, all within 2.4 Å of the defect's middle, and relaxed 14 ways through, of which 1 had its minima relaxed in DFT. The minima and tops given here were then relaxed in r²SCAN+rVV10, with every atom free and the cell fixed, the tops by a climbing elastic band. The atom was also dropped into the widest channel in r²SCAN+rVV10 itself. The path is the lowest over all those hops, which may be joined through copies by symmetry. Hops that looked far lower than the highest weren't climbed. No path was tried on which the atom stays behind in place of one of the sheet's, so a lower route may exist.", "lab_check": "The barriers are unchecked, as we found no measured one for a metal's passage through a known opening. Against related measurements, mostly on supported sheets or bulk crystals, r²SCAN+rVV10 missed two of our marks. Taking a top under the free atom's energy plus 0.3 eV as passable, it gave 4 of 5 reported outcomes (3 of them inferred with DFT's help), but not the only one that was blocked, Au at bilayer silica. For K on graphene it gave a binding 46% (0.46 eV) stronger, and a height just over 7% lower, than those on graphite, against marks of 25% and 7%. It met our marks on 6 bond lengths in graphene's holes (1.2% off on average; 4 are EXAFS fits of N-doped carbon powders) and on adatoms' sites and magnetism (5 of 6 right, but not Co's site).", "known_errors": "The search can miss a lower path or minimum. A second one, with other random starts and twice the effort, moved 5 of 58 random cases' barriers by over 0.1 eV: one down by 0.4 eV (53%), and four up by 8 to 14%. Another learned potential led DFT to a barrier over 0.1 eV lower in 2 of 27 (by 4 to 5%), and to such a deeper minimum in 1 of 28 (by 7% of its binding). Cells about twice as large moved 10 barriers by 0.05 eV on average (1.5% of their mean, but 45% of the smallest), and their binding energies by up to 7%, though the cases that depend most on the k-mesh weren't among them. In 4 cases VASP, on the same structures, differed by up to 0.02 eV in the barrier (at most 8%) and up to 0.13 eV in the binding energy (29% of that one).", "definitions": "A minimum counts if the guest has pulled none of the sheet's atoms from its place and lies within 3.2 Å of the defect's axis, or else only where no other was found. A landing is the lowest such one that an atom dropped from that side relaxed into, which can lie within the sheet, or at which the proposed paths stopped at over 2.1 Å from the middle on that side, if the way from there has the same top. A barrier is the path's top over that landing, so it leaves out the energy to get away again afterwards. The binding energy is the free atom's and the empty sheet's, less that of the deepest minimum that counts, which needn't lie on the path. A height is over the sheet's middle plane, as that lies about the atom. The solid metal is fcc Ag.", "empty_sheet": {"cell": "W27S53", "unstrained_lattice_constant_A": 3.17, "faces_are_alike": false, "widest_straight_channel_radius_to_the_nuclei_A": 1.76, "cell_moment_muB": {"r²SCAN+rVV10": 0.0, "HSE06+rVV10": 0.0, "rev-vdW-DF2": 0.0, "RPBE": 0.0}, "highest_filled_and_lowest_empty_level_from_the_upper_vacuum_eV": {"r²SCAN+rVV10": [-5.93, -4.42], "HSE06+rVV10": [-6.2, -4.24]}, "about": "This is the lowest form that was found from starts near the plain cut. One whose atoms have hopped to other sites could be lower.", "largest_move_as_the_opening_relaxed_A": 0.14}, "free_atom_moment_muB": {"r²SCAN+rVV10": 1.0, "HSE06+rVV10": 1.0, "rev-vdW-DF2": 1.0, "RPBE": 1.0}, "energies": {"barrier_from_above_eV": {"r²SCAN+rVV10": 6.98, "HSE06+rVV10": 7.17, "rev-vdW-DF2": 6.83, "RPBE": 7.06}, "barrier_from_below_eV": {"r²SCAN+rVV10": 5.47, "HSE06+rVV10": 5.63, "rev-vdW-DF2": 5.44, "RPBE": 5.89}, "binding_energy_eV": {"r²SCAN+rVV10": 2.35, "HSE06+rVV10": 2.35, "rev-vdW-DF2": 1.99, "RPBE": 1.17}, "top_over_the_free_atom_eV": {"r²SCAN+rVV10": 4.63, "HSE06+rVV10": 4.82, "rev-vdW-DF2": 4.85, "RPBE": 5.89}, "deepest_minimum_over_the_solid_metal_eV": {"r²SCAN+rVV10": 0.81}, "top_over_the_solid_metal_eV": {"r²SCAN+rVV10": 7.79}, "deepest_minimum_over_an_adatom_on_the_perfect_sheet_eV": {"r²SCAN+rVV10": -1.65, "HSE06+rVV10": -1.78, "rev-vdW-DF2": -1.41, "RPBE": -1.13}, "top_over_an_adatom_on_the_perfect_sheet_eV": {"r²SCAN+rVV10": 5.33, "HSE06+rVV10": 5.39, "rev-vdW-DF2": 5.42, "RPBE": 5.92}}, "agreement": {"barrier_from_above": "The 4 functionals span 0.34 eV (5% of r²SCAN+rVV10's value), and agree on the sign.", "binding_energy": "The 4 functionals span 1.18 eV (50% of r²SCAN+rVV10's value), and agree on the sign.", "top_over_the_free_atom": "The 4 functionals span 1.26 eV (27% of r²SCAN+rVV10's value), and agree on the sign."}, "rates": {"about": "log₁₀ of the passages a second of an atom at the upper landing, by Arrhenius's law with an assumed, and not calculated, attempt frequency of 10¹³ per second. It leaves out getting away on the far side, and the atom's leaving by easier ways.", "at_100_C": {"r²SCAN+rVV10": -81.3, "HSE06+rVV10": -83.8, "rev-vdW-DF2": -79.2, "RPBE": -82.4, "spread_in_decades": 4.6}, "at_400_C": {"r²SCAN+rVV10": -39.3, "HSE06+rVV10": -40.7, "rev-vdW-DF2": -38.1, "RPBE": -39.9, "spread_in_decades": 2.5}}, "landing_from_above": {"height_A": 2.12, "nearest_neighbours_A": {"W": [2.78, 2.81, 2.83]}, "guest_hirshfeld_moment_muB": 0.08, "guest_bader_charge_e": 0.13, "largest_move_of_a_sheet_atom_A": 0.11, "cell_moment_muB": {"r²SCAN+rVV10": 1.0, "HSE06+rVV10": 1.0, "rev-vdW-DF2": 1.0, "RPBE": 1.0}, "highest_filled_and_lowest_empty_level_from_the_upper_vacuum_eV": {"r²SCAN+rVV10": [-4.66, -4.26], "HSE06+rVV10": [-4.95, -4.11]}}, "landing_from_below": {"height_A": -3.44, "nearest_neighbours_A": {"S": [2.62, 2.64, 2.65], "W": [3.41]}, "guest_hirshfeld_moment_muB": 0.16, "guest_bader_charge_e": 0.46, "largest_move_of_a_sheet_atom_A": 0.06, "cell_moment_muB": {"r²SCAN+rVV10": 1.0, "HSE06+rVV10": 1.0, "rev-vdW-DF2": 1.0, "RPBE": 1.0}, "highest_filled_and_lowest_empty_level_from_the_upper_vacuum_eV": {"r²SCAN+rVV10": [-4.87, -4.42], "HSE06+rVV10": [-5.11, -4.31]}}, "top_of_the_path": {"height_A": -1.1, "nearest_neighbours_A": {"S": [2.28, 2.51, 2.59], "W": [2.47, 2.75, 2.8]}, "guest_hirshfeld_moment_muB": 0.03, "guest_bader_charge_e": 0.04, "sheet_bonds_opened": ["S–W from 2.38 to 4.73 Å"], "sheet_bonds_made": ["S–W from 4.08 to 2.68 Å"], "largest_move_of_a_sheet_atom_A": 1.34, "cell_moment_muB": {"r²SCAN+rVV10": 1.0, "HSE06+rVV10": 1.0, "rev-vdW-DF2": 1.0, "RPBE": 1.0}, "highest_filled_and_lowest_empty_level_from_the_upper_vacuum_eV": {"r²SCAN+rVV10": [-4.99, -4.77], "HSE06+rVV10": [-5.23, -4.63]}, "energy_of_bending_the_sheet_alone_eV": 7.31}, "path": {"about": "From above to below, in r²SCAN+rVV10, without the finer mesh. Energies count from the landing from above, and the images' include the smearing's entropy.", "steps": [{"minimum_eV": 0.0, "height_A": 2.12, "nearest_neighbours_A": {"W": [2.78, 2.81, 2.83]}}, {"hop": "climbed", "top_eV": 6.89, "images_height_A": [2.12, 1.69, 1.12, -0.41, -1.1, -1.62, -2.46, -2.95, -3.44], "images_eV": [0.0, 2.41, 5.19, 6.8, 6.89, 6.4, 4.46, 2.66, 1.52], "images_cell_moment_muB": [1.0, 1.0, 1.0, 1.0, 1.0, 1.0, 1.0, 1.0, 1.0]}, {"minimum_eV": 1.52, "height_A": -3.44, "nearest_neighbours_A": {"S": [2.62, 2.64, 2.65], "W": [3.41]}}], "crosses_this_far_from_the_axis_A": 1.0}, "structures": {"about": "Cartesian positions in Å, from r²SCAN+rVV10, of the guest and of 24 of the sheet's atoms about its way.", "cell": [[14.265, 8.236, 0.0], [-14.265, 8.236, 0.0], [0.0, 0.0, 17.0]], "empty": ["W 3.14 -1.81 -0.03", "W 1.51 0.87 -0.09", "S 3.07 0.00 1.52", "S 3.16 0.02 -1.60", "W 4.73 0.92 0.00", "W -1.51 0.87 -0.09", "S 0.00 0.00 -1.70", "S -1.54 2.66 1.52", "S -1.60 2.73 -1.60", "W 0.00 3.63 -0.03", "S 1.54 2.66 1.52", "S 1.60 2.73 -1.60", "W -1.57 -4.56 0.00", "S 0.00 -5.47 1.58", "S 0.00 -5.49 -1.55", "W -3.14 -1.81 -0.03", "S -1.54 -2.66 1.52", "S -1.56 -2.75 -1.60", "W 1.57 -4.56 0.00", "W 0.00 -1.75 -0.09", "S 1.54 -2.66 1.52", "S 1.56 -2.75 -1.60", "S -3.07 0.00 1.52", "S -3.16 0.02 -1.60"], "landing_from_above": ["Ag 0.03 -0.02 2.07", "W 3.14 -1.82 -0.02", "W 1.56 0.96 -0.07", "S 3.10 0.02 1.53", "S 3.17 0.01 -1.59", "W 4.74 0.92 0.00", "W -1.53 0.90 -0.04", "S 0.01 -0.01 -1.61", "S -1.54 2.70 1.55", "S -1.59 2.73 -1.58", "W 0.01 3.65 -0.02", "S 1.56 2.73 1.55", "S 1.60 2.77 -1.61", "W -1.59 -4.58 -0.01", "S 0.00 -5.49 1.56", "S 0.00 -5.50 -1.56", "W -3.15 -1.83 -0.02", "S -1.57 -2.72 1.55", "S -1.60 -2.77 -1.61", "W 1.58 -4.57 -0.01", "W -0.04 -1.85 -0.08", "S 1.54 -2.70 1.53", "S 1.59 -2.76 -1.60", "S -3.10 -0.02 1.55", "S -3.16 0.01 -1.58"], "landing_from_below": ["Ag 0.01 -1.88 -3.52", "W 3.14 -1.81 -0.03", "W 1.50 0.91 -0.08", "S 3.06 0.01 1.52", "S 3.16 0.03 -1.59", "W 4.74 0.92 0.01", "W -1.50 0.91 -0.08", "S 0.00 0.00 -1.69", "S -1.53 2.67 1.53", "S -1.60 2.74 -1.61", "W 0.00 3.64 -0.04", "S 1.53 2.67 1.53", "S 1.60 2.74 -1.60", "W -1.58 -4.57 -0.01", "S 0.00 -5.48 1.56", "S 0.00 -5.51 -1.56", "W -3.14 -1.81 -0.03", "S -1.53 -2.68 1.51", "S -1.60 -2.77 -1.62", "W 1.58 -4.57 -0.01", "W 0.00 -1.80 -0.11", "S 1.53 -2.68 1.52", "S 1.60 -2.78 -1.62", "S -3.06 0.01 1.52", "S -3.16 0.03 -1.59"], "top_of_the_path": ["Ag 0.06 -1.09 -1.19", "W 3.21 -1.87 0.00", "W 1.45 1.16 -0.41", "S 2.86 0.08 1.35", "S 3.14 -0.03 -1.68", "W 4.66 0.91 -0.05", "W -1.42 1.14 -0.39", "S 0.00 0.84 -2.40", "S -1.47 2.73 1.39", "S -1.67 3.02 -1.75", "W 0.00 3.80 -0.16", "S 1.49 2.74 1.37", "S 1.67 3.05 -1.76", "W -1.89 -4.73 0.11", "S 0.00 -5.37 1.63", "S 0.00 -5.43 -1.37", "W -3.21 -1.86 0.02", "S -1.86 -2.85 1.76", "S -1.73 -2.93 -1.49", "W 1.89 -4.71 0.12", "W 0.00 -3.01 0.35", "S 1.83 -2.80 1.78", "S 1.71 -2.95 -1.52", "S -2.87 0.07 1.37", "S -3.13 -0.05 -1.66"]}, "run_times": ["relaxation with r²SCAN+rVV10 in our DFT code (3 atoms): 5 s on 8 vCPUs (AMD EPYC).", "starting structures, relaxed by the learned potential PET-MAD-S 1.6 (80 atoms): 53 s on 4 vCPUs (AMD EPYC).", "r²SCAN+rVV10 relaxations in our DFT code, with searches for lower electronic states, 20 runs (80 to 81 atoms): 63 to 271 s each on 16 vCPUs (AMD EPYC, Intel Xeon).", "a search for resting places and paths, by the learned potential PET-MAD-S 1.6 (81 atoms): 1,017 s on 8 vCPUs (AMD EPYC).", "r²SCAN+rVV10 climbing elastic band in our DFT code, with a search for lower electronic states at its top (81 atoms): 1,749 s on 16 vCPUs (AMD EPYC).", "single points in our DFT code, with searches for lower electronic states, by r²SCAN+rVV10, rev-vdW-DF2, RPBE, 5 runs (1 to 81 atoms): 34 to 882 s each on 16 vCPUs (AMD EPYC).", "HSE06+rVV10 single point in our DFT code, started from r²SCAN+rVV10's, with searches for lower electronic states, 5 runs (1 to 81 atoms): 17 to 68 s each on one H200.", "single points in our DFT code, with searches for lower electronic states, by r²SCAN+rVV10 (80 atoms): 155 s on 16 vCPUs (Intel Xeon).", "r²SCAN+rVV10 relaxation of the solid metal in our DFT code (1 atoms): 7 s on 8 vCPUs (AMD EPYC)."]}